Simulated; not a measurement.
{"formula": "TiPd6Zn5", "space_group": "P2/m", "property": "electric field gradients and quadrupole couplings", "method": {"name": "r²SCAN", "program": "our DFT code", "known_error": "In our tests on 74 crystals, 83 quadrupole couplings of various elements lay typically 10% from the measured ones, and within 25% four times in five, though small ones can be far off."}, "notes": ["The gradients are for atoms at rest. Vzz is the tensor's principal value of largest size. A coupling is the size of eQVzz/h, for the isotope's tabulated quadrupole moment Q (Stone, IAEA, INDC(NDS)-0833, 2021). A site's number counts its element's sites in the structure's order."], "caution": "Some of these results are doubtful; see the notes after them.", "structure": {"cell": {"a": 4.492, "b": 5.727, "c": 6.687, "beta": 98.49}, "sites": [["Ti", "1a", 0, 0, 0], ["Pd", "2j", 0.5, 0.2512, 0], ["Pd", "4o", 0.1583, 0.2514, 0.3322], ["Zn", "1b", 0, 0.5, 0], ["Zn", "2m", 0.3432, 0, 0.6648], ["Zn", "2n", 0.3417, 0.5, 0.6687]], "relaxed_in": "r²SCAN", "starting_structure": "a calculated one from the Alexandria database"}, "values": {"sites": {"Ti": {"Vzz_1e21_V_per_m2": -1.62, "asymmetry": 0.27, "isotope": "49Ti", "quadrupole_coupling_size_MHz": 9.67, "highest_NQR_line_MHz": 2.06}, "Pd1": {"Vzz_1e21_V_per_m2": 5.82, "asymmetry": 0.19, "isotope": "105Pd", "quadrupole_coupling_size_MHz": 92.9, "highest_NQR_line_MHz": 27.7}, "Pd2": {"Vzz_1e21_V_per_m2": 5.73, "asymmetry": 0.1, "isotope": "105Pd", "quadrupole_coupling_size_MHz": 91.4, "highest_NQR_line_MHz": 27.4}, "Zn1": {"Vzz_1e21_V_per_m2": -2.05, "asymmetry": 0.53, "Vzz_axis": "at 47° to its shortest bond (to Pd)", "isotope": "67Zn", "quadrupole_coupling_size_MHz": 6.06, "highest_NQR_line_MHz": 1.73}, "Zn2": {"Vzz_1e21_V_per_m2": -2.38, "asymmetry": 0.17, "Vzz_axis": "at 49° to its shortest bond (to Pd)", "isotope": "67Zn", "quadrupole_coupling_size_MHz": 7.01, "highest_NQR_line_MHz": 2.09}, "Zn3": {"Vzz_1e21_V_per_m2": -2.01, "asymmetry": 0.21, "Vzz_axis": "at 50° to its shortest bond (to Pd)", "isotope": "67Zn", "quadrupole_coupling_size_MHz": 5.93, "highest_NQR_line_MHz": 1.76}}}, "ground_state": {"method": "r²SCAN", "program": "our DFT code", "energy_above_hull_meV_per_atom": 15, "magnetic_order": "none"}, "notes_on_the_results": {"notes": ["The gradient at Pd1 and Pd2 is what is left of large parts that cancel. In our repeats of gradients over 0.3 × 10²¹ V/m² that passed our other checks, our DFT code's and VASP's sizes differed by over a quarter at 3 of 36 sites of Pd and 12 of 55 of Pt.", "At Ti, Pd1 and Pd2, a coarser mesh of k-points may change the gradient by up to a quarter, or by 0.04 × 10²¹ V/m² where it is small."]}, "run_times": {"this_property": ["Our DFT code, r²SCAN single point with electric field gradients, 2 runs (12 atoms): 23 s (528 k-points) and 40 s (1,120 k-points) on 16 vCPUs (AMD EPYC)."]}}